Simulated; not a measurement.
{"fragment": "CO2", "formula": "CO2", "covered_by": "CO*, 12 in the cell, or 9.7 a nm²", "face": "tetragonal MoSi₂(112)", "about": "Part of a network of reactions for the thermal atomic layer deposition of MoSi2 on itself. The slab was cut from the crystal at rev-vdW-DF2's lattice (a = 3.215, c = 7.867 Å), and is 8.3 Å thick, with its lowest 57% of atoms held and Si outermost. In rev-vdW-DF2 it had the lowest surface energy of 19 endings of 9 low-index faces that aren't polar, each in its smallest cell, at chemical potentials midway between those of the film's equilibria with its two neighbouring solids. In rev-vdW-DF2's tests of this slab with Cl, CO and an adatom, a finer k-mesh than the energies' moved an energy of adsorption by up to 0.02 eV (1.8%), a wider cell (where the site was the same) by 0.03 eV (2.3%), and more held layers by 0.09 eV (7.4%), where the percentages are of those energies' mean size. Its outer atoms shift off their symmetric places, in patterns that lie within 0.02 eV a cell of one another. The film is taken to be this form of the crystal, though it may grow in another, or be amorphous.", "method": "Plane-wave PAW DFT in our DFT code. rev-vdW-DF2 made the structures and vibrations, from starts that learned potentials proposed, and r²SCAN+rVV10, optB88-vdW and RPBE are single points on those structures. optB88-vdW is close kin to rev-vdW-DF2, so their agreement shows little. RPBE has no dispersion, so it binds large fragments too weakly, to the slab and to each other. A star marks what is adsorbed. Energies are electronic, with no zero-point energy unless they say so. PET-MAD ran with D3 dispersion. The slab is Mo24Si60, with its lowest 48 atoms held, in a cell of 1.24 nm² by 27.5 Å, with a dipole correction. Its k-mesh is 2×2 shifted for structures and 3×3 for energies, which are extrapolated from a Gaussian smearing of 0.2 eV. Each energy had a search for lower electronic states. rev-vdW-DF2's also tested for a magnet, and the other methods have spin only where it found one. In a bond or a structure the slab's atoms are marked (s) and the layer's (l), and z is from the slab's highest atom under the layer alone. Atoms count as bonded within 1.22 times the sum of their covalent radii plus 0.1 Å, and hollows of different stacking aren't told apart. Wavenumbers are with the slab held still, so by the reduced mass the stretch of a bond to one of its atoms is too low, by up to about half where that atom is much the lighter. The layer is held still too, so the stretch of a heavy atom's bond to one of its light atoms can be several times too low. The layer's copies are spectators, and whatever the equation names is added to them. Every structure has that same count, which stay whole on the slab but are arranged anew, and its energy is taken against the layer alone, as its own search arranged it, which needn't be the lowest way. What is added can squeeze the spectators into the rest of a small cell, which can cost more than on a wide face at this coverage. Only a metal atom that is added, bare or in a complex, may bond to spectators, and not if one of its ligands is their like. Any other bond to one counts as another species, and so as another step. Whether such a layer would form, or last at a process's temperature, isn't tested here.", "the_layer_alone_in_rev-vdW-DF2": {"copies_by_their_bonds": {"C to 2 Si": 5, "C to 1 Mo": 3, "C to 1 Mo and 1 Si": 2, "C to 2 Si; O to 1 Si": 1, "C to 1 Si": 1}, "it_rebuilds_the_face": "It moves atoms of the slab by up to about 1.7 Å."}, "known_errors": ["Against 9 binding energies of H, O and small molecules on Ru, Rh and Ir, derived from measurements, the mean absolute error was 0.33 eV (29% of the mean size) in rev-vdW-DF2, 0.49 (43%) in r²SCAN+rVV10, 0.33 (29%) in optB88-vdW and 0.29 (25%) in RPBE. In rev-vdW-DF2, all of them were too strong. RPBE's error is mostly that of NH₃ and two alkanes, which it binds too weakly or not at all. In rev-vdW-DF2, 7 differences between them of over 0.2 eV (0.61 on average) were 25% off, and 100% had the right sign. So rev-vdW-DF2 missed our pass mark (0.2 eV and 25%, with differences under 50% off and 85% right in sign). Trends between faces are barely tested. No measured case had a halogen, a precursor or a large ligand, or was on Mo or a compound.", "That check is of clean faces. Among spectators only two values were checked, water's binding among O on Ru and CO's barrier to burning among O on Rh (with 0.44 of a layer, against the measured 0.5), and the mean absolute error was 0.18 eV (20% of the mean size) in rev-vdW-DF2, 0.33 (37%) in r²SCAN+rVV10, 0.18 (21%) in optB88-vdW and 0.27 (30%) in RPBE. These are too few for a pass.", "A lower arrangement may exist. A fragment that is no step's reactant has seldom had such a start.", "Of 161 random states and tops on covered faces, a search twice as long from another seed found one lower by over 0.1 eV for 29 (18%), by 1.12 eV at most, and only a higher one for 25. It found one for 1 of the 2 that had none.", "In 14 random cases with no spin in the narrower cells, VASP's r²SCAN+rVV10 gave the saddles' heights over their two ends within 0.008 eV of this program's on average (1.0% of their mean size), and 0.04 eV at worst."], "search": "The learned potential PET-MAD relaxed 124 starts, and then 64 changes to the lowest. One more had DFT's state on the clean face, held while the spectators settled. Some were set aside, as two spectators came within bonding distance (36 starts); it bonded to a spectator (4 starts); one of the slab's atoms left its site (2 starts); it broke up (2 starts); a spectator rose out of contact with the slab (1 start). Another learned potential relaxed the lowest again. DFT relaxed 7 of the proposed structures.", "reaction": "CO2(g) → CO2*", "its_energy_eV": {"covered": {"rev-vdW-DF2": -0.39, "r²SCAN+rVV10": -0.77, "optB88-vdW": -0.46, "RPBE": 0.95, "range": "1.72 eV, 268% of their mean size (0.38 eV without RPBE)", "signs": "differ, but only by RPBE's"}, "clean": {"rev-vdW-DF2": -0.85, "r²SCAN+rVV10": -0.92, "optB88-vdW": -0.83, "RPBE": -0.12}}, "rise_from_the_clean_face_eV": {"rev-vdW-DF2": 0.46, "r²SCAN+rVV10": 0.15, "optB88-vdW": 0.37, "RPBE": 1.07, "range": "0.92 eV, 180% of their mean size (0.31 eV without RPBE)", "signs": "agree"}, "in_rev-vdW-DF2": {"bonded": "C to 1 Si; O to 1 Si", "bonded_on_the_clean_face": "O to 1 Si (×2); C to 1 Mo and 1 Si", "bonds_to_the_slab_Å": {"C2–Si(s)": [1.99], "O3–Si(s)": [1.73]}, "own_bonds_Å": {"O1–C2": 1.2, "C2–O3": 1.38}, "bader_charge_e": -1.37, "bader_charges_e": {"O1": -1.06, "C2": 0.96, "O3": -1.27}, "work_function_eV": {"the_layer_alone": 6.0, "with_it": 5.84}, "to_the_nearest_spectators_Å": ["C2–O(l) 2.75", "O3–C(l) 2.75", "C2–C(l) 3.04"], "structure_Å": "O1 0.00 0.00 2.56; C2 0.40 -0.23 1.45; O3 1.70 0.00 1.06; Si(s) -0.66 -1.05 -0.02; Si(s) 1.84 -0.30 -0.64; O(l) -1.64 -2.01 1.00; C(l) 4.26 -0.36 0.12; C(l) 1.48 -2.86 0.36"}, "doubts": ["Some of these results are doubtful; see the notes after them."], "notes_on_the_results": {"doubts": ["CO2*, with the layer, moves an atom of the slab by about 1.47 Å, so it doesn't simply lie on the face as that was cut.", "In rev-vdW-DF2 4 of 7 starts of CO2* didn't stay as they were. The lowest of those moved an atom of the surface by 2.6 Å, 1.12 eV below the given state, which may be short-lived."]}, "run_times": ["a search for a fragment's layers with the learned potential PET-MAD (128 atoms): 5,764 s on 16 vCPUs (AMD EPYC).", "anneals by molecular dynamics, and relaxations with a learned potential, and not DFT (108 atoms): 107 s on one shared H100.", "relaxations with a learned potential, and not DFT, 2 runs (108 to 111 atoms): 1 to 2 s each on one shared H100.", "rev-vdW-DF2 relaxation of a slab in our DFT code, 12 runs (108 to 111 atoms): 135 to 584 s each on 16 vCPUs (AMD EPYC, Intel Xeon).", "rev-vdW-DF2 single point on a slab in our DFT code, with a search for lower electronic states, 4 runs (108 to 111 atoms): 24 to 604 s each on 16 vCPUs (AMD EPYC, Intel Xeon).", "a search for a fragment's poses with the learned potential PET-MAD (87 atoms): 587 s on 16 vCPUs (AMD EPYC).", "a search for a fragment's poses among spectators with the learned potential PET-MAD (111 atoms): 1,067 s on 16 vCPUs (Intel Xeon).", "a search for spectators' places around a held fragment with the learned potential PET-MAD (111 atoms): 289 s on 16 vCPUs (AMD EPYC).", "r²SCAN+rVV10 single point on a slab in our DFT code, with a search for lower electronic states, 2 runs (108 to 111 atoms): 128 to 284 s each on 16 vCPUs (AMD EPYC, Intel Xeon).", "optB88-vdW single point on a slab in our DFT code, with a search for lower electronic states, 2 runs (108 to 111 atoms): 46 to 88 s each on 16 vCPUs (AMD EPYC, Intel Xeon).", "RPBE single point on a slab in our DFT code, with a search for lower electronic states, 2 runs (108 to 111 atoms): 45 to 124 s each on 16 vCPUs (AMD EPYC, Intel Xeon).", "rev-vdW-DF2 force constants of an adsorbate by finite differences in our DFT code (111 atoms): 579 s on 16 vCPUs (Intel Xeon)."]}